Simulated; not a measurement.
{"material": "Al on O-terminated diamond(111)", "family": "contacts to diamond", "design": {"semiconductor": "diamond", "face": "(111)", "contact": "Al", "termination": "O"}, "name": "Al on O-terminated diamond(111)", "semiconductor": "diamond", "semiconductor_face": "(111)", "contact": "Al", "contact_structure": "fcc", "contact_space_group": "Fm-3m", "spin": "none, so any magnetic order is left out", "terminating_element": "O", "segregated_element": null, "method": "Periodic cells of alternating semiconductor and contact, each with two interfaces and its own orientation of the contact, which takes the strain. The learned potential PET-MAD chose each cell's endings and arrangement. Our DFT code then relaxed all but the semiconductor's middle in r²SCAN (PAW, 480 eV). A barrier joins r²SCAN's Fermi level to the bulk's HSE06 band edges through the electrostatic potential in that middle, with spin–orbit coupling in the valence edge. It and the interface energy are means of the cell's two interfaces. The interface energy is against the bulk semiconductor and the strained contact, whose strain energy is the learned potential's, at the chemical potentials given, which are in the middle of any range that is left free, and against the pure element for any added atoms. That with no reservoir has each cell at the potentials that favour it least, of those that the two crystals allow. A relaxation has settled once its forces are under 0.12 eV/Å and the next step promises under 0.03 eV, or once they are under 0.35 eV/Å and two steps have gained under 0.03 eV.", "check_against_measurements": {"summary": "This method failed its comparison with measurements on such contacts. Against published hole barriers of 38 contacts on bare or terminated diamond, it was 0.62 eV off (root mean square), and 0.31 eV too high on average. The difference between two contacts or terminations was 0.66 eV off, which ties with the 0.67 eV of predicting none. Compounds and interface energies are unchecked. That comparison came before terminated faces were made to keep their order, and a rerun of most of those cases was no better. The calculated gap is 5.30 eV, against a measured 5.47 (as quoted by Baumann and Nemanich, Journal of Applied Physics 83, 2072, 1998). So these values are this method's, and aren't known to be a real contact's.", "properties": {}}, "notes": ["the interface energy includes the added atoms' binding, against their own gas or crystal, so it can be negative", "every interface is clean and at 0 K; the search lets the outer 3 to 4 Å of each crystal mix, which for a reactive metal can take up most or all of the contact, as that may be only 11 Å thick", "the search is short and can miss the lowest arrangement, and the barriers have no image lowering or band bending", "the k-mesh is shifted to leave out the zone's centre, so states at a band's very edge aren't sampled; a negative barrier means that the Fermi level lies in the band, and its size is rough", "VASP supplied the band edges' small steps from the k-mesh to the true extrema, and the spin–orbit shift", "each face has one terminating atom for each of its outer atoms, and the search favoured arrangements that keep that layer on it under the contact"], "electron_barrier_eV": 2.33, "hole_barrier_eV": 2.96, "hse06_band_gap_eV": 5.3, "interface_energy_J_per_m2": -6.98, "interface_energy_with_no_reservoir_J_per_m2": -6.98, "values_are": "means over the cells", "cells_without_a_result": 0, "barrier_standard_error_eV": 0.37, "barrier_standard_error_is": "from the 0.52 eV by which such a contact's cells usually scatter", "chemical_potentials_against_the_elements_eV": {"C": 0.0, "Al": 0.0}, "cells": [{"contact_face": "(111)", "contact_strains_percent": [1.1, 1.1], "area_angstrom2": 49.4, "formula": "C180Al40O18", "electron_barrier_eV": 2.33, "hole_barrier_eV": 2.96, "interface_energy_J_per_m2": -6.99, "rough_electron_barriers_at_the_semiconductors_upper_and_lower_faces_from_the_field_in_its_middle_eV": [2.39, 2.27], "k_mesh": [4, 4, 1], "largest_force_eV_per_angstrom": 0.139, "relaxation_settled": true, "thickest_mixed_layer_angstrom": 0.0, "contact_atoms": 40, "contact_atoms_over_3.6_angstrom_from_the_semiconductors": 28, "structure_from_the_learned_potential": {"lattice_angstrom": [[7.553, 0.0, 0.0], [-3.777, 6.541, 0.0], [2.652, -2.699, 35.34]], "species": ["Al", "Al", "Al", "Al", "Al", "Al", "Al", "Al", "Al", "Al", "Al", "Al", "Al", "O", "O", "O", "O", "O", "O", "O", "O", "O", "C", "C", "C", "C", "C", "C", "C", "C", "C", "C", "C", "C", "C", "C", "C", "C", "C", "C", "C", "C", "C", "C", "C", "C", "C", "C", "C", "C", "C", "C", "C", "C", "C", "C", "C", "C", "C", "C", "C", "C", "C", "C", "C", "C", "C", "C", "C", "C", "C", "C", "C", "C", "C", "C", "C", "C", "C", "C", "C", "C", "C", "C", "C", "C", "C", "C", "C", "C", "C", "C", "C", "C", "C", "C", "C", "C", "C", "C", "C", "C", "C", "C", "C", "C", "C", "C", "C", "C", "C", "C", "C", "C", "C", "C", "C", "C", "C", "C", "C", "C", "C", "C", "C", "C", "C", "C", "C", "C", "C", "C", "C", "C", "C", "C", "C", "C", "C", "C", "C", "C", "C", "C", "C", "C", "C", "C", "C", "C", "C", "C", "C", "C", "C", "C", "C", "C", "C", "C", "C", "C", "C", "C", "C", "C", "C", "C", "C", "C", "C", "C", "C", "C", "C", "C", "C", "C", "C", "C", "C", "C", "C", "C", "C", "C", "C", "C", "C", "C", "C", "C", "C", "C", "C", "C", "C", "C", "C", "C", "C", "C", "O", "O", "O", "O", "O", "O", "O", "O", "O", "Al", "Al", "Al", "Al", "Al", "Al", "Al", "Al", "Al", "Al", "Al", "Al", "Al", "Al", "Al", "Al", "Al", "Al", "Al", "Al", "Al", "Al", "Al", "Al", "Al", "Al", "Al"], "cartesian_positions_angstrom": [[0.332, 0.441, -15.328], [1.342, 6.163, -15.313], [2.951, 1.462, -15.319], [-1.291, 5.162, -15.258], [5.714, 2.306, -15.259], [3.54, 4.249, -15.242], [0.812, 3.303, -15.138], [-2.588, 5.799, -13.006], [2.573, 2.917, -13.024], [-1.316, 3.627, -13.0], [3.86, 0.747, -13.002], [1.3, 5.079, -12.978], [-0.057, 1.453, -12.984], [-1.257, 6.544, -11.98], [1.264, 2.179, -11.965], [-0.007, 4.358, -11.953], [5.009, 4.359, -11.936], [3.787, 2.186, -11.935], [3.751, 6.542, -11.932], [2.529, 4.351, -11.931], [1.281, 6.535, -11.928], [6.268, 2.177, -11.929], [-1.261, 6.54, -10.537], [1.256, 2.176, -10.527], [-0.004, 4.359, -10.519], [5.03, 4.364, -10.51], [7.549, 0.002, -10.508], [3.776, 2.18, -10.51], [2.516, 4.36, -10.506], [6.292, 2.184, -10.504], [1.261, 6.539, -10.505], [-1.261, 5.088, -10.014], [3.775, 0.724, -10.012], [1.259, 0.724, -10.016], [3.773, 5.088, -10.007], [0.0, 2.907, -10.008], [5.034, 2.909, -10.007], [2.512, 2.907, -10.01], [6.292, 0.728, -10.004], [1.255, 5.087, -10.002], [-1.256, 5.09, -8.469], [2.517, 2.907, -8.468], [6.298, 0.725, -8.463], [1.259, 0.723, -8.47], [5.034, 2.906, -8.465], [3.771, 0.725, -8.467], [3.774, 5.089, -8.465], [-0.004, 2.906, -8.465], [1.256, 5.084, -8.462], [-2.517, 5.811, -7.957], [3.777, 3.634, -7.954], [-1.262, 3.636, -7.956], [0.003, 1.453, -7.953], [2.512, 1.454, -7.955], [2.516, 5.812, -7.951], [1.255, 3.629, -7.954], [5.036, 1.45, -7.96], [-0.0, 5.814, -7.953], [-2.516, 5.812, -6.414], [-1.26, 3.632, -6.412], [3.776, 3.632, -6.413], [-0.001, 1.454, -6.41], [5.035, 1.45, -6.418], [2.519, 5.809, -6.409], [1.256, 3.633, -6.413], [2.519, 1.449, -6.413], [-0.003, 5.813, -6.413], [5.034, 4.358, -5.904], [3.778, 2.177, -5.905], [1.261, 2.18, -5.904], [-0.002, 4.36, -5.905], [6.29, 2.178, -5.902], [2.517, -0.003, -5.9], [2.516, 4.354, -5.902], [3.778, 6.54, -5.904], [5.035, -0.003, -5.909], [-2.519, 4.361, -4.367], [3.776, 2.179, -4.367], [0.001, 4.357, -4.368], [1.258, 2.182, -4.365], [6.294, 2.18, -4.364], [0.0, -0.003, -4.366], [2.517, -0.001, -4.363], [2.518, 4.36, -4.366], [5.033, 0.001, -4.37], [5.034, 2.907, -3.856], [3.776, 5.086, -3.853], [6.294, 0.725, -3.856], [-0.0, 2.906, -3.853], [-1.258, 5.084, -3.856], [1.258, 0.727, -3.856], [2.518, 2.906, -3.854], [1.258, 5.087, -3.856], [3.775, 0.726, -3.852], [5.036, 2.907, -2.313], [3.777, 5.088, -2.313], [6.294, 0.727, -2.313], [0.0, 2.907, -2.313], [-1.259, 5.088, -2.313], [1.259, 0.727, -2.313], [2.518, 2.907, -2.313], [1.259, 5.088, -2.313], [3.777, 0.727, -2.313], [-1.259, 3.634, -1.799], [-2.518, 5.814, -1.799], [0.0, 1.454, -1.799], [1.259, 3.634, -1.799], [0.0, 5.814, -1.799], [2.518, 1.454, -1.799], [3.777, 3.634, -1.799], [2.518, 5.814, -1.799], [5.036, 1.454, -1.799], [-1.259, 3.634, -0.257], [-2.518, 5.814, -0.257], [0.0, 1.454, -0.257], [1.259, 3.634, -0.257], [0.0, 5.814, -0.257], [2.518, 1.454, -0.257], [3.777, 3.634, -0.257], [2.518, 5.814, -0.257], [5.036, 1.454, -0.257], [0.0, 4.361, 0.257], [-1.259, 6.541, 0.257], [1.259, 2.18, 0.257], [2.518, 4.361, 0.257], [1.259, 6.541, 0.257], [3.777, 2.18, 0.257], [5.036, 4.361, 0.257], [0.0, 0.0, 0.257], [-1.259, 2.18, 0.257], [0.0, 4.361, 1.799], [-1.259, 6.541, 1.799], [1.259, 2.18, 1.799], [2.518, 4.361, 1.799], [1.259, 6.541, 1.799], [3.777, 2.18, 1.799], [5.036, 4.361, 1.799], [0.0, 0.0, 1.799], [-1.259, 2.18, 1.799], [1.259, 5.088, 2.313], [3.777, 0.727, 2.313], [2.518, 2.907, 2.313], [3.777, 5.088, 2.313], [6.294, 0.727, 2.313], [5.036, 2.907, 2.313], [-1.259, 5.088, 2.313], [1.259, 0.727, 2.313], [0.0, 2.907, 2.313], [1.261, 5.086, 3.856], [3.78, 0.725, 3.854], [2.527, 2.908, 3.853], [3.782, 5.088, 3.852], [6.297, 0.725, 3.855], [5.034, 2.908, 3.852], [-1.252, 5.087, 3.852], [1.263, 0.724, 3.854], [0.006, 2.904, 3.854], [5.038, 1.455, 4.365], [2.522, 5.811, 4.368], [-1.257, 3.632, 4.361], [3.78, 3.639, 4.376], [1.266, 3.631, 4.367], [0.003, 1.45, 4.369], [2.52, 1.455, 4.364], [-2.513, 5.812, 4.365], [0.002, 5.813, 4.372], [5.04, 1.455, 5.904], [1.263, 3.629, 5.904], [-1.251, 3.633, 5.899], [2.519, 1.453, 5.903], [3.781, 3.631, 5.915], [0.005, 1.455, 5.911], [2.524, 5.812, 5.908], [0.007, 5.814, 5.909], [-2.516, 5.814, 5.905], [2.52, 4.357, 6.42], [2.52, 0.001, 6.415], [5.044, 0.003, 6.42], [3.78, 2.175, 6.421], [-1.254, 2.182, 6.422], [-2.51, 4.359, 6.418], [0.002, -0.0, 6.426], [0.006, 4.356, 6.417], [1.262, 2.18, 6.427], [2.53, 4.358, 7.964], [2.527, 0.0, 7.958], [5.044, -0.003, 7.964], [3.784, 2.185, 7.966], [0.007, 4.359, 7.955], [-2.508, 4.36, 7.962], [-1.245, 2.184, 7.967], [1.259, 2.178, 7.969], [3.781, 6.539, 7.978], [-1.248, 5.091, 8.453], [3.786, 0.726, 8.443], [1.266, 5.082, 8.452], [2.521, 2.9, 8.47], [5.049, 2.907, 8.473], [1.264, 0.724, 8.475], [6.298, 0.731, 8.479], [3.788, 5.083, 8.489], [0.008, 2.918, 8.516], [-1.241, 5.111, 9.868], [1.286, 5.088, 9.865], [2.542, 2.881, 9.897], [5.03, 2.92, 9.904], [1.261, 0.704, 9.905], [0.003, 2.958, 9.907], [6.279, 0.724, 9.91], [3.788, 5.077, 9.924], [3.781, 0.683, 9.922], [-0.006, 1.527, 10.906], [2.481, 4.335, 10.928], [-2.428, 4.399, 10.947], [5.042, 1.496, 11.005], [2.479, 1.448, 10.999], [0.037, 5.517, 11.041], [3.99, 3.339, 13.139], [-2.966, 6.196, 13.179], [1.313, 2.47, 13.182], [-0.86, 4.268, 13.233], [3.543, 0.589, 13.242], [1.835, 5.282, 13.266], [6.246, 1.507, 13.288], [0.795, 4.012, 15.5], [5.639, 3.047, 15.51], [2.96, 2.134, 15.491], [-1.358, 5.862, 15.47], [3.509, 4.926, 15.454], [0.308, 1.189, 15.512], [5.125, 0.275, 15.552], [0.24, 5.559, 17.782], [-2.432, 4.633, 17.744], [2.424, 3.689, 17.76], [1.892, 0.873, 17.826], [2.966, 6.488, 17.801], [-0.267, 2.725, 17.785], [4.566, 1.804, 17.847]]}, "structure_relaxed_in_r2scan": {"lattice_angstrom": [[7.553, 0.0, 0.0], [-3.777, 6.541, 0.0], [2.694, -2.747, 35.276]], "species": ["Al", "Al", "Al", "Al", "Al", "Al", "Al", "Al", "Al", "Al", "Al", "Al", "Al", "O", "O", "O", "O", "O", "O", "O", "O", "O", "C", "C", "C", "C", "C", "C", "C", "C", "C", "C", "C", "C", "C", "C", "C", "C", "C", "C", "C", "C", "C", "C", "C", "C", "C", "C", "C", "C", "C", "C", "C", "C", "C", "C", "C", "C", "C", "C", "C", "C", "C", "C", "C", "C", "C", "C", "C", "C", "C", "C", "C", "C", "C", "C", "C", "C", "C", "C", "C", "C", "C", "C", "C", "C", "C", "C", "C", "C", "C", "C", "C", "C", "C", "C", "C", "C", "C", "C", "C", "C", "C", "C", "C", "C", "C", "C", "C", "C", "C", "C", "C", "C", "C", "C", "C", "C", "C", "C", "C", "C", "C", "C", "C", "C", "C", "C", "C", "C", "C", "C", "C", "C", "C", "C", "C", "C", "C", "C", "C", "C", "C", "C", "C", "C", "C", "C", "C", "C", "C", "C", "C", "C", "C", "C", "C", "C", "C", "C", "C", "C", "C", "C", "C", "C", "C", "C", "C", "C", "C", "C", "C", "C", "C", "C", "C", "C", "C", "C", "C", "C", "C", "C", "C", "C", "C", "C", "C", "C", "C", "C", "C", "C", "C", "C", "C", "C", "C", "C", "C", "C", "O", "O", "O", "O", "O", "O", "O", "O", "O", "Al", "Al", "Al", "Al", "Al", "Al", "Al", "Al", "Al", "Al", "Al", "Al", "Al", "Al", "Al", "Al", "Al", "Al", "Al", "Al", "Al", "Al", "Al", "Al", "Al", "Al", "Al"], "cartesian_positions_angstrom": [[0.315, 0.461, -15.335], [1.337, 6.223, -15.301], [2.945, 1.5, -15.326], [-1.278, 5.197, -15.246], [5.675, 2.324, -15.255], [3.532, 4.307, -15.21], [0.795, 3.319, -15.14], [-2.614, 5.8, -13.055], [2.573, 2.905, -13.063], [-1.294, 3.657, -13.043], [3.876, 0.731, -13.05], [1.311, 5.069, -13.029], [-0.07, 1.464, -13.029], [-1.259, 6.541, -11.988], [1.261, 2.179, -11.965], [0.0, 4.368, -11.948], [5.019, 4.368, -11.946], [3.79, 2.171, -11.95], [3.751, 6.55, -11.937], [2.529, 4.341, -11.937], [1.276, 6.525, -11.929], [6.278, 2.201, -11.934], [-1.261, 6.543, -10.566], [1.258, 2.178, -10.553], [-0.001, 4.362, -10.541], [5.036, 4.364, -10.538], [7.55, 0.004, -10.531], [3.779, 2.177, -10.54], [2.515, 4.354, -10.531], [6.296, 2.187, -10.527], [1.26, 6.538, -10.525], [-1.258, 5.093, -10.032], [3.774, 0.725, -10.03], [1.26, 0.728, -10.03], [3.775, 5.088, -10.027], [0.003, 2.909, -10.021], [5.035, 2.909, -10.026], [2.516, 2.902, -10.026], [6.293, 0.73, -10.022], [1.257, 5.085, -10.018], [-1.257, 5.09, -8.487], [2.518, 2.906, -8.482], [6.295, 0.727, -8.482], [1.261, 0.724, -8.484], [5.035, 2.908, -8.482], [3.774, 0.725, -8.484], [3.777, 5.089, -8.484], [0.001, 2.909, -8.48], [1.258, 5.085, -8.48], [-2.516, 5.812, -7.969], [3.777, 3.635, -7.968], [-1.26, 3.637, -7.969], [0.001, 1.454, -7.969], [2.517, 1.453, -7.967], [2.517, 5.814, -7.969], [1.259, 3.633, -7.962], [5.036, 1.453, -7.971], [-0.001, 5.814, -7.967], [-2.517, 5.811, -6.427], [-1.258, 3.636, -6.427], [3.778, 3.634, -6.427], [0.0, 1.454, -6.427], [5.034, 1.454, -6.429], [2.518, 5.813, -6.429], [1.26, 3.634, -6.422], [2.52, 1.452, -6.425], [-0.0, 5.812, -6.427], [5.036, 4.359, -5.91], [3.778, 2.182, -5.91], [1.26, 2.18, -5.911], [-0.0, 4.36, -5.909], [6.293, 2.182, -5.913], [2.518, -0.002, -5.914], [2.52, 4.36, -5.911], [3.777, 6.54, -5.914], [5.035, -0.0, -5.915], [-2.518, 4.36, -4.368], [3.777, 2.18, -4.369], [0.001, 4.36, -4.368], [1.26, 2.18, -4.369], [6.294, 2.18, -4.371], [-0.0, 0.0, -4.371], [2.518, -0.0, -4.373], [2.519, 4.361, -4.37], [5.035, 0.0, -4.373], [5.036, 2.906, -3.854], [3.777, 5.089, -3.854], [6.293, 0.726, -3.855], [0.0, 2.906, -3.855], [-1.258, 5.088, -3.855], [1.26, 0.726, -3.855], [2.518, 2.907, -3.854], [1.26, 5.088, -3.855], [3.777, 0.725, -3.854], [5.036, 2.907, -2.313], [3.777, 5.088, -2.313], [6.294, 0.727, -2.313], [0.0, 2.907, -2.313], [-1.259, 5.088, -2.313], [1.259, 0.727, -2.313], [2.518, 2.907, -2.313], [1.259, 5.088, -2.313], [3.777, 0.727, -2.313], [-1.259, 3.634, -1.799], [-2.518, 5.814, -1.799], [0.0, 1.454, -1.799], [1.259, 3.634, -1.799], [0.0, 5.814, -1.799], [2.518, 1.454, -1.799], [3.777, 3.634, -1.799], [2.518, 5.814, -1.799], [5.036, 1.454, -1.799], [-1.259, 3.634, -0.257], [-2.518, 5.814, -0.257], [0.0, 1.454, -0.257], [1.259, 3.634, -0.257], [0.0, 5.814, -0.257], [2.518, 1.454, -0.257], [3.777, 3.634, -0.257], [2.518, 5.814, -0.257], [5.036, 1.454, -0.257], [0.0, 4.361, 0.257], [-1.259, 6.541, 0.257], [1.259, 2.18, 0.257], [2.518, 4.361, 0.257], [1.259, 6.541, 0.257], [3.777, 2.18, 0.257], [5.036, 4.361, 0.257], [0.0, 0.0, 0.257], [-1.259, 2.18, 0.257], [0.0, 4.361, 1.799], [-1.259, 6.541, 1.799], [1.259, 2.18, 1.799], [2.518, 4.361, 1.799], [1.259, 6.541, 1.799], [3.777, 2.18, 1.799], [5.036, 4.361, 1.799], [0.0, 0.0, 1.799], [-1.259, 2.18, 1.799], [1.259, 5.088, 2.313], [3.777, 0.727, 2.313], [2.518, 2.907, 2.313], [3.777, 5.088, 2.313], [6.294, 0.727, 2.313], [5.036, 2.907, 2.313], [-1.259, 5.088, 2.313], [1.259, 0.727, 2.313], [0.0, 2.907, 2.313], [1.258, 5.087, 3.854], [3.776, 0.728, 3.854], [2.518, 2.907, 3.854], [3.776, 5.087, 3.853], [6.294, 0.726, 3.855], [5.036, 2.907, 3.854], [-1.258, 5.088, 3.853], [1.259, 0.727, 3.856], [-0.0, 2.908, 3.857], [5.035, 1.454, 4.367], [2.518, 5.813, 4.369], [-1.262, 3.636, 4.369], [3.777, 3.634, 4.368], [1.261, 3.635, 4.37], [-0.001, 1.452, 4.37], [2.518, 1.454, 4.368], [-2.519, 5.813, 4.367], [-0.0, 5.815, 4.364], [5.036, 1.453, 5.907], [1.259, 3.634, 5.91], [-1.258, 3.634, 5.91], [2.518, 1.455, 5.908], [3.778, 3.634, 5.909], [0.0, 1.455, 5.914], [2.518, 5.813, 5.913], [0.001, 5.815, 5.905], [-2.518, 5.814, 5.91], [2.52, 4.359, 6.426], [2.517, 0.002, 6.418], [5.035, 0.0, 6.422], [3.778, 2.18, 6.421], [-1.26, 2.181, 6.428], [-2.519, 4.361, 6.426], [-0.001, -0.001, 6.43], [0.001, 4.361, 6.422], [1.259, 2.181, 6.427], [2.521, 4.358, 7.969], [2.516, 0.002, 7.961], [5.037, -0.001, 7.966], [3.78, 2.182, 7.966], [-0.001, 4.358, 7.96], [-2.517, 4.36, 7.968], [-1.257, 2.182, 7.968], [1.256, 2.182, 7.966], [3.774, 6.54, 7.983], [-1.255, 5.09, 8.464], [3.777, 0.725, 8.457], [1.257, 5.082, 8.467], [2.516, 2.902, 8.476], [5.042, 2.91, 8.482], [1.256, 0.732, 8.483], [6.29, 0.732, 8.488], [3.779, 5.083, 8.498], [-0.002, 2.911, 8.514], [-1.251, 5.114, 9.862], [1.27, 5.086, 9.871], [2.531, 2.89, 9.882], [5.035, 2.926, 9.89], [1.248, 0.721, 9.895], [-0.004, 2.939, 9.88], [6.274, 0.726, 9.902], [3.783, 5.076, 9.913], [3.772, 0.693, 9.911], [-0.021, 1.529, 10.936], [2.487, 4.338, 10.956], [-2.432, 4.412, 10.986], [5.028, 1.508, 11.011], [2.464, 1.46, 11.012], [0.016, 5.512, 11.072], [3.966, 3.308, 13.107], [-2.973, 6.182, 13.114], [1.302, 2.459, 13.16], [-0.848, 4.26, 13.219], [3.541, 0.569, 13.231], [1.831, 5.303, 13.245], [6.246, 1.512, 13.278], [0.818, 4.025, 15.469], [5.678, 3.04, 15.474], [2.985, 2.124, 15.473], [-1.33, 5.87, 15.427], [3.522, 4.946, 15.406], [0.299, 1.186, 15.487], [5.157, 0.266, 15.54], [0.259, 5.526, 17.72], [-2.429, 4.599, 17.706], [2.406, 3.688, 17.707], [1.87, 0.853, 17.784], [2.973, 6.457, 17.744], [-0.266, 2.691, 17.74], [4.58, 1.784, 17.823]]}}, {"contact_face": "(111)", "contact_strains_percent": [1.1, 1.1], "area_angstrom2": 49.4, "formula": "C180Al40O18", "electron_barrier_eV": 2.34, "hole_barrier_eV": 2.96, "interface_energy_J_per_m2": -6.97, "rough_electron_barriers_at_the_semiconductors_upper_and_lower_faces_from_the_field_in_its_middle_eV": [2.4, 2.28], "k_mesh": [4, 4, 1], "largest_force_eV_per_angstrom": 0.204, "relaxation_settled": true, "thickest_mixed_layer_angstrom": 0.0, "contact_atoms": 40, "contact_atoms_over_3.6_angstrom_from_the_semiconductors": 28, "structure_from_the_learned_potential": {"lattice_angstrom": [[7.553, 0.0, 0.0], [-3.777, 6.541, 0.0], [-0.201, 0.106, 35.344]], "species": ["Al", "Al", "Al", "Al", "Al", "Al", "Al", "Al", "Al", "Al", "Al", "Al", "Al", "O", "O", "O", "O", "O", "O", "O", "O", "O", "C", "C", "C", "C", "C", "C", "C", "C", "C", "C", "C", "C", "C", "C", "C", "C", "C", "C", "C", "C", "C", "C", "C", "C", "C", "C", "C", "C", "C", "C", "C", "C", "C", "C", "C", "C", "C", "C", "C", "C", "C", "C", "C", "C", "C", "C", "C", "C", "C", "C", "C", "C", "C", "C", "C", "C", "C", "C", "C", "C", "C", "C", "C", "C", "C", "C", "C", "C", "C", "C", "C", "C", "C", "C", "C", "C", "C", "C", "C", "C", "C", "C", "C", "C", "C", "C", "C", "C", "C", "C", "C", "C", "C", "C", "C", "C", "C", "C", "C", "C", "C", "C", "C", "C", "C", "C", "C", "C", "C", "C", "C", "C", "C", "C", "C", "C", "C", "C", "C", "C", "C", "C", "C", "C", "C", "C", "C", "C", "C", "C", "C", "C", "C", "C", "C", "C", "C", "C", "C", "C", "C", "C", "C", "C", "C", "C", "C", "C", "C", "C", "C", "C", "C", "C", "C", "C", "C", "C", "C", "C", "C", "C", "C", "C", "C", "C", "C", "C", "C", "C", "C", "C", "C", "C", "C", "C", "C", "C", "C", "C", "O", "O", "O", "O", "O", "O", "O", "O", "O", "Al", "Al", "Al", "Al", "Al", "Al", "Al", "Al", "Al", "Al", "Al", "Al", "Al", "Al", "Al", "Al", "Al", "Al", "Al", "Al", "Al", "Al", "Al", "Al", "Al", "Al", "Al"], "cartesian_positions_angstrom": [[4.303, 2.137, -15.335], [2.209, 4.12, -15.321], [6.498, 0.376, -15.317], [0.028, 5.898, -15.272], [-2.718, 4.952, -15.268], [1.657, 1.269, -15.246], [-0.523, 3.148, -15.144], [3.73, 0.785, -13.02], [-1.292, 5.142, -13.011], [0.033, 1.409, -13.02], [2.574, 5.754, -13.003], [5.012, 2.962, -12.992], [1.269, 3.596, -12.972], [5.027, -0.005, -11.985], [-0.012, 4.371, -11.952], [6.296, 2.186, -11.967], [2.514, 0.027, -11.94], [-3.759, 6.522, -11.942], [3.778, 2.201, -11.94], [-2.519, 4.387, -11.932], [1.259, 2.157, -11.935], [2.525, 4.34, -11.931], [5.035, -0.002, -10.542], [-0.006, 4.364, -10.519], [6.288, 2.187, -10.531], [2.516, 0.006, -10.516], [-0.002, -0.0, -10.517], [3.772, 2.186, -10.518], [1.25, 2.179, -10.512], [-2.518, 4.365, -10.508], [2.512, 4.365, -10.509], [3.776, 0.731, -10.019], [6.29, 0.732, -10.025], [1.252, 5.09, -10.016], [-1.262, 5.092, -10.009], [-0.006, 2.908, -10.017], [1.257, 0.727, -10.011], [5.029, 2.91, -10.011], [3.775, 5.088, -10.012], [2.511, 2.91, -10.012], [1.258, 0.728, -8.47], [3.78, 0.728, -8.472], [0.0, 2.909, -8.473], [-1.26, 5.088, -8.467], [1.257, 5.089, -8.473], [6.291, 0.729, -8.475], [5.04, 2.906, -8.47], [2.518, 2.908, -8.47], [3.773, 5.089, -8.469], [-0.0, 1.454, -7.961], [5.036, 1.455, -7.954], [-1.257, 3.633, -7.953], [0.001, 5.815, -7.958], [1.259, 3.636, -7.957], [2.514, 5.817, -7.956], [2.516, 1.454, -7.957], [3.78, 3.633, -7.958], [-2.52, 5.817, -7.958], [0.001, 1.454, -6.419], [5.038, 1.45, -6.414], [-1.254, 3.637, -6.411], [2.519, 5.818, -6.415], [0.003, 5.816, -6.416], [2.522, 1.456, -6.416], [1.261, 3.634, -6.416], [-2.515, 5.816, -6.416], [3.777, 3.635, -6.417], [2.522, 0.002, -5.902], [0.002, 0.001, -5.902], [5.037, -0.001, -5.898], [-1.257, 2.181, -5.906], [0.006, 4.363, -5.9], [3.781, 2.182, -5.905], [2.52, 4.363, -5.904], [1.26, 2.18, -5.904], [-2.518, 4.362, -5.904], [-1.259, 6.542, -4.361], [3.782, 6.544, -4.363], [1.268, 6.541, -4.359], [-1.257, 2.18, -4.37], [-0.003, 4.36, -4.361], [3.779, 2.181, -4.367], [2.512, 4.358, -4.365], [1.259, 2.18, -4.364], [-2.519, 4.358, -4.365], [5.039, 2.904, -3.855], [3.773, 5.087, -3.858], [6.302, 0.732, -3.851], [-0.001, 2.905, -3.855], [-1.262, 5.086, -3.852], [1.262, 0.73, -3.848], [2.52, 2.904, -3.855], [1.256, 5.087, -3.852], [3.781, 0.728, -3.855], [5.036, 2.907, -2.313], [3.777, 5.088, -2.313], [6.294, 0.727, -2.313], [0.0, 2.907, -2.313], [-1.259, 5.088, -2.313], [1.259, 0.727, -2.313], [2.518, 2.907, -2.313], [1.259, 5.088, -2.313], [3.777, 0.727, -2.313], [-1.259, 3.634, -1.799], [-2.518, 5.814, -1.799], [0.0, 1.454, -1.799], [1.259, 3.634, -1.799], [0.0, 5.814, -1.799], [2.518, 1.454, -1.799], [3.777, 3.634, -1.799], [2.518, 5.814, -1.799], [5.036, 1.454, -1.799], [-1.259, 3.634, -0.257], [-2.518, 5.814, -0.257], [0.0, 1.454, -0.257], [1.259, 3.634, -0.257], [0.0, 5.814, -0.257], [2.518, 1.454, -0.257], [3.777, 3.634, -0.257], [2.518, 5.814, -0.257], [5.036, 1.454, -0.257], [0.0, 4.361, 0.257], [-1.259, 6.541, 0.257], [1.259, 2.18, 0.257], [2.518, 4.361, 0.257], [1.259, 6.541, 0.257], [3.777, 2.18, 0.257], [5.036, 4.361, 0.257], [0.0, 0.0, 0.257], [-1.259, 2.18, 0.257], [0.0, 4.361, 1.799], [-1.259, 6.541, 1.799], [1.259, 2.18, 1.799], [2.518, 4.361, 1.799], [1.259, 6.541, 1.799], [3.777, 2.18, 1.799], [5.036, 4.361, 1.799], [0.0, 0.0, 1.799], [-1.259, 2.18, 1.799], [1.259, 5.088, 2.313], [3.777, 0.727, 2.313], [2.518, 2.907, 2.313], [3.777, 5.088, 2.313], [6.294, 0.727, 2.313], [5.036, 2.907, 2.313], [-1.259, 5.088, 2.313], [1.259, 0.727, 2.313], [0.0, 2.907, 2.313], [1.253, 5.09, 3.853], [3.774, 0.723, 3.855], [2.518, 2.911, 3.856], [3.777, 5.094, 3.852], [6.293, 0.726, 3.852], [5.037, 2.905, 3.852], [-1.261, 5.085, 3.852], [1.257, 0.73, 3.852], [-0.002, 2.906, 3.853], [1.255, 3.636, 4.363], [2.517, 1.455, 4.365], [5.035, 1.451, 4.366], [-0.004, 1.453, 4.366], [-2.515, 5.817, 4.363], [2.514, 5.813, 4.362], [3.781, 3.639, 4.361], [-0.006, 5.811, 4.368], [-1.26, 3.633, 4.369], [1.257, 3.634, 5.904], [2.513, 1.46, 5.904], [-2.518, 5.813, 5.901], [-0.002, 1.45, 5.904], [5.027, 1.451, 5.907], [3.774, 3.633, 5.901], [2.512, 5.81, 5.902], [-0.006, 5.816, 5.907], [-1.26, 3.632, 5.91], [-3.779, 6.536, 6.411], [1.253, 2.184, 6.421], [2.515, 4.356, 6.421], [-1.263, 2.176, 6.415], [3.772, 2.182, 6.42], [5.032, -0.004, 6.417], [-2.52, 4.361, 6.417], [-0.002, 4.362, 6.423], [2.514, 0.004, 6.415], [7.553, -0.003, 7.947], [1.257, 2.18, 7.967], [2.514, 4.358, 7.966], [3.771, 2.179, 7.962], [-1.261, 6.538, 7.957], [-1.263, 2.182, 7.962], [1.257, 6.536, 7.961], [5.041, 4.365, 7.96], [-0.015, 4.36, 7.972], [3.776, 5.088, 8.445], [1.26, 0.725, 8.449], [6.298, 0.724, 8.44], [3.778, 0.723, 8.462], [5.03, 2.911, 8.464], [2.516, 2.905, 8.483], [1.25, 5.08, 8.467], [-0.005, 2.904, 8.477], [-1.267, 5.096, 8.518], [3.748, 5.106, 9.858], [1.254, 0.743, 9.862], [3.8, 0.714, 9.89], [5.017, 2.903, 9.894], [-1.309, 5.116, 9.908], [1.258, 5.068, 9.897], [2.509, 2.908, 9.919], [-0.01, 2.884, 9.909], [6.323, 0.698, 9.918], [2.511, 1.4, 10.918], [-0.082, 4.384, 10.909], [3.777, 3.72, 10.933], [6.25, 2.198, 10.993], [1.235, 6.491, 10.994], [-3.503, 6.407, 11.038], [4.134, 2.213, 13.128], [1.961, 4.154, 13.183], [-0.229, 6.004, 13.18], [-2.874, 5.018, 13.226], [6.296, 0.451, 13.238], [1.385, 1.315, 13.267], [-0.704, 3.247, 13.28], [-1.81, 6.32, 15.514], [4.659, 0.732, 15.48], [2.518, 2.596, 15.46], [0.372, 4.482, 15.502], [-0.186, 1.654, 15.549], [5.212, 3.51, 15.493], [3.059, 5.392, 15.468], [3.033, 1.016, 17.774], [5.745, 1.988, 17.793], [3.589, 3.841, 17.74], [1.43, 5.714, 17.761], [0.882, 2.906, 17.825], [-1.275, 4.755, 17.825], [0.356, 0.098, 17.807]]}, "structure_relaxed_in_r2scan": {"lattice_angstrom": [[7.553, 0.0, 0.0], [-3.777, 6.541, 0.0], [-0.302, 0.062, 35.28]], "species": ["Al", "Al", "Al", "Al", "Al", "Al", "Al", "Al", "Al", "Al", "Al", "Al", "Al", "O", "O", "O", "O", "O", "O", "O", "O", "O", "C", "C", "C", "C", "C", "C", "C", "C", "C", "C", "C", "C", "C", "C", "C", "C", "C", "C", "C", "C", "C", "C", "C", "C", "C", "C", "C", "C", "C", "C", "C", "C", "C", "C", "C", "C", "C", "C", "C", "C", "C", "C", "C", "C", "C", "C", "C", "C", "C", "C", "C", "C", "C", "C", "C", "C", "C", "C", "C", "C", "C", "C", "C", "C", "C", "C", "C", "C", "C", "C", "C", "C", "C", "C", "C", "C", "C", "C", "C", "C", "C", "C", "C", "C", "C", "C", "C", "C", "C", "C", "C", "C", "C", "C", "C", "C", "C", "C", "C", "C", "C", "C", "C", "C", "C", "C", "C", "C", "C", "C", "C", "C", "C", "C", "C", "C", "C", "C", "C", "C", "C", "C", "C", "C", "C", "C", "C", "C", "C", "C", "C", "C", "C", "C", "C", "C", "C", "C", "C", "C", "C", "C", "C", "C", "C", "C", "C", "C", "C", "C", "C", "C", "C", "C", "C", "C", "C", "C", "C", "C", "C", "C", "C", "C", "C", "C", "C", "C", "C", "C", "C", "C", "C", "C", "C", "C", "C", "C", "C", "C", "O", "O", "O", "O", "O", "O", "O", "O", "O", "Al", "Al", "Al", "Al", "Al", "Al", "Al", "Al", "Al", "Al", "Al", "Al", "Al", "Al", "Al", "Al", "Al", "Al", "Al", "Al", "Al", "Al", "Al", "Al", "Al", "Al", "Al"], "cartesian_positions_angstrom": [[4.282, 2.152, -15.328], [2.23, 4.13, -15.327], [6.517, 0.406, -15.304], [0.054, 5.907, -15.256], [-2.74, 4.992, -15.254], [1.67, 1.282, -15.24], [-0.529, 3.175, -15.146], [3.744, 0.793, -13.048], [-1.274, 5.139, -13.043], [0.01, 1.404, -13.05], [2.577, 5.734, -13.044], [5.02, 2.967, -13.034], [1.244, 3.594, -13.017], [5.044, -0.004, -11.972], [-0.008, 4.369, -11.939], [6.287, 2.175, -11.951], [2.518, 0.022, -11.943], [-3.767, 6.518, -11.944], [3.78, 2.207, -11.935], [-2.51, 4.378, -11.931], [1.254, 2.158, -11.942], [2.517, 4.33, -11.933], [5.039, 0.001, -10.556], [-0.003, 4.36, -10.535], [6.294, 2.176, -10.541], [2.52, 0.005, -10.534], [-0.002, -0.005, -10.538], [3.779, 2.183, -10.531], [1.255, 2.177, -10.533], [-2.513, 4.361, -10.524], [2.518, 4.355, -10.528], [3.78, 0.728, -10.028], [6.296, 0.725, -10.026], [1.259, 5.088, -10.028], [-1.258, 5.09, -10.016], [-0.001, 2.905, -10.02], [1.253, 0.725, -10.026], [5.037, 2.905, -10.02], [3.776, 5.087, -10.024], [2.516, 2.904, -10.023], [1.257, 0.726, -8.481], [3.78, 0.725, -8.482], [-0.001, 2.907, -8.479], [-1.258, 5.088, -8.474], [1.256, 5.091, -8.484], [6.294, 0.724, -8.481], [5.037, 2.908, -8.478], [2.517, 2.904, -8.481], [3.777, 5.088, -8.482], [-0.002, 1.454, -7.966], [5.037, 1.454, -7.965], [-1.258, 3.633, -7.962], [0.0, 5.815, -7.962], [1.26, 3.635, -7.97], [2.517, 5.812, -7.967], [2.518, 1.452, -7.969], [3.775, 3.635, -7.968], [-2.519, 5.815, -7.966], [-0.0, 1.451, -6.424], [5.037, 1.453, -6.423], [-1.259, 3.633, -6.423], [2.518, 5.812, -6.426], [0.001, 5.814, -6.422], [2.518, 1.451, -6.426], [1.26, 3.636, -6.428], [-2.517, 5.814, -6.425], [3.776, 3.633, -6.427], [2.518, -0.001, -5.909], [-0.0, -0.002, -5.912], [5.037, -0.001, -5.91], [-1.258, 2.18, -5.91], [0.0, 4.36, -5.912], [3.776, 2.18, -5.91], [2.518, 4.36, -5.907], [1.259, 2.181, -5.915], [-2.518, 4.36, -5.912], [-1.259, 6.54, -4.368], [3.775, 6.543, -4.37], [1.257, 6.542, -4.369], [-1.258, 2.179, -4.368], [0.002, 4.36, -4.372], [3.777, 2.18, -4.368], [2.518, 4.361, -4.364], [1.257, 2.18, -4.373], [-2.517, 4.362, -4.37], [5.037, 2.908, -3.855], [3.778, 5.09, -3.854], [6.292, 0.726, -3.854], [-0.0, 2.908, -3.854], [-1.256, 5.086, -3.854], [1.258, 0.728, -3.855], [2.516, 2.905, -3.855], [1.258, 5.089, -3.854], [3.775, 0.727, -3.853], [5.036, 2.907, -2.313], [3.777, 5.088, -2.313], [6.294, 0.727, -2.313], [0.0, 2.907, -2.313], [-1.259, 5.088, -2.313], [1.259, 0.727, -2.313], [2.518, 2.907, -2.313], [1.259, 5.088, -2.313], [3.777, 0.727, -2.313], [-1.259, 3.634, -1.799], [-2.518, 5.814, -1.799], [0.0, 1.454, -1.799], [1.259, 3.634, -1.799], [0.0, 5.814, -1.799], [2.518, 1.454, -1.799], [3.777, 3.634, -1.799], [2.518, 5.814, -1.799], [5.036, 1.454, -1.799], [-1.259, 3.634, -0.257], [-2.518, 5.814, -0.257], [0.0, 1.454, -0.257], [1.259, 3.634, -0.257], [0.0, 5.814, -0.257], [2.518, 1.454, -0.257], [3.777, 3.634, -0.257], [2.518, 5.814, -0.257], [5.036, 1.454, -0.257], [0.0, 4.361, 0.257], [-1.259, 6.541, 0.257], [1.259, 2.18, 0.257], [2.518, 4.361, 0.257], [1.259, 6.541, 0.257], [3.777, 2.18, 0.257], [5.036, 4.361, 0.257], [0.0, 0.0, 0.257], [-1.259, 2.18, 0.257], [0.0, 4.361, 1.799], [-1.259, 6.541, 1.799], [1.259, 2.18, 1.799], [2.518, 4.361, 1.799], [1.259, 6.541, 1.799], [3.777, 2.18, 1.799], [5.036, 4.361, 1.799], [0.0, 0.0, 1.799], [-1.259, 2.18, 1.799], [1.259, 5.088, 2.313], [3.777, 0.727, 2.313], [2.518, 2.907, 2.313], [3.777, 5.088, 2.313], [6.294, 0.727, 2.313], [5.036, 2.907, 2.313], [-1.259, 5.088, 2.313], [1.259, 0.727, 2.313], [0.0, 2.907, 2.313], [1.26, 5.089, 3.854], [3.779, 0.725, 3.854], [2.517, 2.905, 3.854], [3.779, 5.088, 3.855], [6.295, 0.727, 3.855], [5.039, 2.908, 3.854], [-1.257, 5.088, 3.854], [1.26, 0.725, 3.854], [0.0, 2.908, 3.854], [1.259, 3.635, 4.37], [2.52, 1.452, 4.369], [5.035, 1.455, 4.367], [0.002, 1.454, 4.369], [-2.515, 5.813, 4.37], [2.519, 5.815, 4.371], [3.777, 3.632, 4.366], [0.001, 5.814, 4.37], [-1.258, 3.636, 4.37], [1.261, 3.634, 5.912], [2.521, 1.451, 5.91], [-2.514, 5.815, 5.909], [0.002, 1.456, 5.912], [5.039, 1.454, 5.908], [3.777, 3.635, 5.909], [2.522, 5.813, 5.913], [0.001, 5.813, 5.912], [-1.258, 3.635, 5.911], [-3.772, 6.543, 6.42], [1.263, 2.182, 6.427], [2.518, 4.359, 6.432], [-1.257, 2.183, 6.426], [3.778, 2.181, 6.425], [5.038, -0.0, 6.423], [-2.517, 4.362, 6.423], [0.001, 4.359, 6.428], [2.521, -0.002, 6.428], [7.556, 0.002, 7.96], [1.264, 2.183, 7.976], [2.517, 4.36, 7.979], [3.782, 2.182, 7.968], [-1.253, 6.538, 7.966], [-1.257, 2.182, 7.973], [1.263, 6.54, 7.967], [5.039, 4.364, 7.962], [-0.0, 4.36, 7.971], [3.779, 5.092, 8.466], [1.266, 0.724, 8.466], [6.299, 0.726, 8.464], [3.783, 0.726, 8.473], [5.037, 2.916, 8.48], [2.526, 2.905, 8.499], [1.253, 5.087, 8.488], [-0.0, 2.907, 8.49], [-1.258, 5.087, 8.516], [3.758, 5.11, 9.865], [1.27, 0.739, 9.867], [3.807, 0.734, 9.876], [5.026, 2.909, 9.888], [-1.288, 5.103, 9.882], [1.253, 5.078, 9.899], [2.534, 2.905, 9.916], [-0.014, 2.89, 9.902], [6.32, 0.706, 9.918], [2.53, 1.404, 10.958], [-0.08, 4.378, 10.945], [3.793, 3.725, 10.977], [6.248, 2.198, 11.019], [1.219, 6.498, 11.023], [-3.492, 6.41, 11.071], [4.103, 2.201, 13.126], [1.923, 4.15, 13.136], [-0.288, 6.012, 13.158], [-2.91, 5.018, 13.227], [6.284, 0.436, 13.246], [1.343, 1.336, 13.253], [-0.744, 3.271, 13.273], [-1.903, 6.309, 15.496], [4.597, 0.708, 15.438], [2.428, 2.566, 15.459], [0.295, 4.459, 15.456], [-0.26, 1.634, 15.517], [5.107, 3.496, 15.46], [2.983, 5.348, 15.454], [2.977, 1.027, 17.731], [5.686, 1.994, 17.769], [3.53, 3.847, 17.706], [1.393, 5.698, 17.725], [0.836, 2.899, 17.781], [-1.361, 4.771, 17.806], [0.297, 0.107, 17.758]]}}], "run_times": ["structure search with the learned potential PET-MAD, 3 runs (106 to 238 atoms): 1,058 to 2,264 s each on 16 vCPUs (AMD EPYC).", "r²SCAN relaxation in our DFT code, 2 runs (238 atoms): 226 to 275 s each on 16 vCPUs (AMD EPYC).", "r²SCAN single point in our DFT code, 2 runs (238 atoms): 323 to 379 s each on 16 vCPUs (AMD EPYC)."]}